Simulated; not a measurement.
{"formula": "Sn2Mo15S19", "space_group": "P6_3/m", "property": "Bader charges", "method": {"name": "r²SCAN, with Bader's analysis of the density", "program": "our DFT code", "known_error": "In our tests on over 100 crystals, our DFT code's and VASP's mean charges of an element differed by 0.01 e in the median, and by about 0.3 e at most, in perchlorates, where our DFT code's match a calculation with all the electrons."}, "notes": ["Sites are numbered by element in the order of the structure's list, and are given only where an element's atoms differ by 0.05 e or more.", "A Bader charge is not an oxidation state: in a salt it's usually smaller, and in an alloy it also counts how the atoms share the space.", "Our own script averages the atoms' charges, and gives any maximum of the density on a bond between two like atoms of a non-metal or metalloid to those atoms.", "Electrons between the atoms, as in an electride, count as an atom's unless the density has a maximum there.", "The values leave out spin–orbit coupling."], "caution": "The crystal's structure or ground state is in some doubt; see the notes after the results.", "values": {"mean_charges_e": {"Sn": 1.15, "Mo": 0.98, "S": -0.9}, "charges_of_unlike_sites_e": {"Mo1": 0.86, "Mo2": 1.03, "Mo3": 0.99, "S1": -0.71, "S2": -0.9, "S3": -0.85, "S4": -0.94, "S5": -0.94}, "mean_basin_volumes_Å3": {"Sn": 26.8, "Mo": 13.3, "S": 24.1}}, "structure": {"cell": {"a": 9.333, "c": 18.998}, "sites": [["Sn", "4f", "1/3", "2/3", 0.1002], ["Mo", "6h", 0.5066, 0.1595, 0.25], ["Mo", "12i", 0.0177, 0.8462, 0.5596], ["Mo", "12i", 0.1776, 0.4957, 0.6335], ["S", "4e", 0, 0, 0.1576], ["S", "4f", "1/3", "2/3", 0.5359], ["S", "6h", 0.3499, 0.3072, 0.25], ["S", "12i", 0.0089, 0.629, 0.6419], ["S", "12i", 0.039, 0.7165, 0.0508]], "relaxed_in": "r²SCAN", "starting_structure": "a calculated one from the Materials Project"}, "ground_state": {"method": "r²SCAN", "program": "our DFT code", "energy_above_hull_meV_per_atom": 46, "magnetic_order": "ferromagnetic", "kind_of_order_is_decided_in_this_method": false}, "notes_on_the_results": {"notes": ["The remaining notes are on the crystal's structure and ground state.", "The magnetic order is undecided, since the lowest states are too close to rank with confidence. DFT often gives a metal weak moments that the real one lacks, so this one's may not be real.", "The ground state's Fermi level lies about 0.3 eV below a gap of about 0.5 eV, with 8 holes between them for every 72 atoms."]}, "run_times": {"this_property": ["Our DFT code, r²SCAN single point with Bader charges (72 atoms, 81 k-points, spin-polarised): 5.5 min on 16 vCPUs (AMD EPYC)."]}}